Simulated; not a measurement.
{"material": "amorphous C₇₄H₂₆ at 2.023 g/cm³", "nominal_atomic_percent": {"C": 74.0, "H": 26.0}, "how_its_cells_were_made": "Learned potentials (NEPs) cooled 6 melts of about 123 atoms (starting temperature 4000 K) at 35 to 140 K/ps, at the stated density. Of several coolings of each, the amorphous one of lowest energy was annealed by the learned potential PET-MAD. The amorphous ones were 5 from NEP89. VASP, in r²SCAN+rVV10 without spin, then relaxed each glass's atoms at 0 K. Springs hindered gas molecules from forming while it was hot. The density is an input. So fast a quench leaves far more dangling bonds than a real film has, and the composition may really crystallise or unmix.", "remarks": ["Some of these results are doubtful; see the notes after them."], "cell": "Number 5 of 5. One cell's values scatter about the glass's.", "atoms_in_the_cell": {"C": 91, "H": 32}, "structure": {"method": "A learned potential's quench, last relaxed in r²SCAN+rVV10 by our DFT code.", "cubic_cell_side_angstrom": 9.739, "positions_angstrom": {"C": [[7.34, 7.78, 1.49], [3.26, 0.42, 8.96], [4.17, 4.37, 3.91], [2.42, 8.1, 8.02], [0.67, 3.66, 1.03], [7.5, 2.41, 9.05], [1.51, 1.04, 0.76], [3.13, 6.29, 0.05], [6.37, 2.77, 1.38], [0.92, 7.64, 5.8], [7.8, 4.99, 4.11], [7.05, 5.78, 5.19], [2.07, 7.33, 6.7], [3.98, 0.72, 3.38], [4.19, 9.18, 4.12], [1.75, 0.36, 6.83], [2.39, 6.77, 8.77], [1.46, 3.46, 3.64], [7.57, 2.44, 0.68], [8.11, 7.93, 8.85], [6.19, 1.93, 2.45], [8.09, 1.39, 5.64], [0.22, 4.04, 3.4], [9.63, 4.3, 2.05], [9.46, 7.9, 6.36], [8.78, 6.02, 0.55], [3.78, 7.23, 1.01], [3.49, 3.55, 4.92], [5.28, 3.48, 9.09], [2.05, 4.6, 7.28], [9.7, 0.49, 3.04], [4.66, 0.15, 8.52], [9.65, 1.14, 8.08], [1.71, 6.08, 7.63], [5.79, 6.33, 4.6], [9.68, 5.49, 9.28], [1.91, 0.86, 4.52], [7.56, 7.22, 7.7], [5.76, 9.37, 2.42], [6.3, 2.79, 8.42], [5.15, 0.91, 2.59], [0.96, 0.03, 1.91], [5.28, 8.48, 3.42], [0.52, 0.92, 4.39], [3.38, 7.5, 5.86], [3.63, 4.39, 7.28], [3.35, 6.56, 4.69], [1.38, 3.67, 8.34], [6.74, 5.98, 7.78], [2.74, 1.38, 3.49], [1.99, 2.48, 2.71], [0.24, 6.24, 8.14], [7.38, 1.58, 3.23], [1.42, 2.45, 1.44], [4.48, 5.8, 4.51], [4.14, 4.26, 8.69], [0.04, 4.59, 5.73], [6.68, 9.01, 1.44], [6.34, 2.32, 7.12], [9.49, 1.07, 5.55], [7.13, 6.98, 2.68], [3.66, 4.93, 0.1], [0.85, 0.47, 9.1], [5.39, 3.52, 0.73], [2.96, 0.92, 0.41], [6.81, 5.1, 6.52], [0.46, 0.93, 6.79], [1.39, 4.26, 5.94], [9.1, 7.29, 7.65], [5.88, 2.24, 4.91], [0.68, 4.28, 9.51], [7.88, 5.82, 2.84], [3.46, 8.93, 5.27], [9.2, 4.54, 4.48], [8.37, 1.72, 8.11], [7.14, 1.63, 4.6], [4.15, 4.38, 2.61], [2.04, 9.62, 8.24], [8.57, 1.67, 1.25], [4.02, 3.19, 6.28], [8.57, 1.32, 2.55], [2.14, 6.6, 3.95], [7.62, 1.74, 6.89], [2.45, 0.16, 5.64], [1.06, 7.3, 4.42], [8.13, 7.25, 0.41], [6.05, 7.33, 3.61], [2.09, 3.72, 4.87], [8.73, 5.36, 1.8], [4.35, 4.36, 1.28], [5.41, 2.57, 6.14]], "H": [[7.23, 4.08, 3.86], [8.03, 9.01, 8.83], [9.23, 5.01, 6.56], [0.44, 8.96, 1.4], [4.86, 7.21, 0.88], [4.8, 0.26, 7.44], [4.97, 8.87, 8.79], [7.02, 5.37, 8.64], [4.25, 7.27, 6.47], [4.05, 5.31, 6.85], [7.54, 4.31, 6.68], [5.86, 4.59, 6.44], [9.24, 9.26, 3.32], [7.7, 6.65, 5.35], [2.07, 6.11, 2.99], [3.42, 8.25, 0.88], [3.39, 2.36, 6.63], [6.86, 9.7, 0.63], [0.26, 9.36, 9.44], [5.34, 0.82, 9.02], [9.28, 1.29, 0.57], [3.72, 1.3, 1.07], [2.1, 2.92, 8.68], [3.48, 8.24, 7.91], [3.61, 6.95, 2.05], [5.71, 6.3, 7.97], [7.17, 7.92, 6.96], [0.61, 3.13, 7.8], [5.31, 2.58, 4.07], [0.17, 7.37, 3.79], [1.81, 9.28, 2.4], [8.66, 8.26, 5.74]]}}, "density": {"method": "It's an input.", "g_per_cm3": 2.02}, "pressure": {"method": "The static pressure at that density, in r²SCAN+rVV10 by our DFT code.", "known_error": "It was within 1.5 GPa of VASP's in 19 films. It depends on the quench, and isn't a prediction of a deposited film's stress.", "gpa": 2.9}, "thermal_conductivity": {"method": "Calculated by the harmonic theory of Allen and Feldman, in r²SCAN+rVV10 without spin, by our plane-wave PAW DFT code. That relaxed the cell's atoms again at its volume, to 0.003 eV/Å, and found its force constants by perturbation theory, at 500 eV and the k-point (¼, ¼, ¼). They were interpolated to 4×4×4 wavevectors. The long-ranged forces of the Born charges are left out in this cell, where the filled and empty levels at that k-point, which may be a defect's, lie within 0.5 eV, and the levels there are smeared by 0.05 eV. A mode's diffusivity sums its couplings to the others by the heat flux, and we gave that sum's delta function a Gaussian's standard deviation of 2.6 meV, which is four spacings of the lower half of the modes. The modes have Bose–Einstein statistics, and the structure is frozen at every temperature. Anharmonicity, the long free paths of sound waves, any electrons' heat and a film's interfaces are left out.", "known_error": "It failed its check, and can read far too low. For 17 films of silicon nitride, silicon and carbon at room temperature, it gave a median 0.7 of the measured value, and 0.4 to 1.0 for eight in ten. It told them apart no better than one constant does. Hydrogenated silicon came out at a third of the measured value, and a bulk diamond-like carbon at under a tenth. Three carbon films read 0.8 to 1.5 at room temperature, and 0.4 to 0.9 at 100 K.", "cautions": ["Some of these results are doubtful; see the notes after them."], "at_300_k_w_per_m_k": 1.41, "along_x_y_and_z_at_300_k_w_per_m_k": [1.5, 0.897, 1.84], "by_temperature_w_per_m_k": {"100 K": 0.414, "150 K": 0.702, "200 K": 0.973, "250 K": 1.21, "300 K": 1.41, "400 K": 1.72, "500 K": 1.92, "600 K": 2.06}, "notes_on_the_results": {"cautions": ["In this cell, halving or doubling the Gaussian changes the value at 100 K by 14%."]}}, "notes_on_the_results": {"remarks": ["1 of the 6 melts ended with crystallites or stacked layers, and is left out."]}, "run_times": ["r²SCAN+rVV10 relaxation, perturbation theory and Allen–Feldman sums in our DFT code (123 atoms): 516 s on 16 vCPUs (AMD EPYC)."]}